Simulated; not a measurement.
{"formula": "C3H7N3O4S", "space_group": "P2_1/c", "property": "electric field gradients and quadrupole couplings", "method": {"name": "r²SCAN+rVV10", "program": "dft", "known_error": "In our tests on 74 crystals, 83 quadrupole couplings of various elements lay typically 10% from the measured ones, and within 25% four times in five, though small ones can be far off."}, "notes": ["The gradients are for atoms at rest. Vzz is the tensor's principal value of largest size. A coupling is the size of eQVzz/h, for the isotope's tabulated quadrupole moment Q (Stone, IAEA, INDC(NDS)-0833, 2021). A site's number counts its element's sites in the structure's order.", "Our tests had no ²H, and no ¹⁴N in a molecule. Where water or a CH₃, NH₃ or NH₄ group turns, a measured coupling is an average, and can be far smaller.", "The remaining notes are on the crystal's structure and ground state.", "In a crystal of molecules, the gap in r²SCAN+rVV10 was typically 35 to 45% narrower than by G₀W₀ in our tests."], "caution": "Some of these results are doubtful; see the notes after them.", "values": {"sites": {"C1": {"Vzz_1e21_V_per_m2": 3.53, "asymmetry": 0.36}, "C2": {"Vzz_1e21_V_per_m2": 2.33, "asymmetry": 0.25}, "C3": {"Vzz_1e21_V_per_m2": 3.61, "asymmetry": 0.46}, "H1": {"Vzz_1e21_V_per_m2": 2.7, "asymmetry": 0.27, "isotope": "2H", "quadrupole_coupling_size_MHz": 0.187, "highest_NQR_line_MHz": 0.152}, "H2": {"Vzz_1e21_V_per_m2": 2.79, "asymmetry": 0.05, "isotope": "2H", "quadrupole_coupling_size_MHz": 0.193, "highest_NQR_line_MHz": 0.147}, "H3": {"Vzz_1e21_V_per_m2": 2.68, "asymmetry": 0.05, "isotope": "2H", "quadrupole_coupling_size_MHz": 0.185, "highest_NQR_line_MHz": 0.141}, "H4": {"Vzz_1e21_V_per_m2": 3.27, "asymmetry": 0.18, "isotope": "2H", "quadrupole_coupling_size_MHz": 0.226, "highest_NQR_line_MHz": 0.179}, "H5": {"Vzz_1e21_V_per_m2": 2.71, "asymmetry": 0.04, "isotope": "2H", "quadrupole_coupling_size_MHz": 0.187, "highest_NQR_line_MHz": 0.142}, "H6": {"Vzz_1e21_V_per_m2": 3.39, "asymmetry": 0.16, "isotope": "2H", "quadrupole_coupling_size_MHz": 0.234, "highest_NQR_line_MHz": 0.185}, "H7": {"Vzz_1e21_V_per_m2": 2.69, "asymmetry": 0.06, "isotope": "2H", "quadrupole_coupling_size_MHz": 0.186, "highest_NQR_line_MHz": 0.142}, "O1": {"Vzz_1e21_V_per_m2": 22.3, "asymmetry": 0.97, "isotope": "17O", "quadrupole_coupling_size_MHz": 13.8, "highest_NQR_line_MHz": 3.67}, "O2": {"Vzz_1e21_V_per_m2": 12.5, "asymmetry": 0.2, "isotope": "17O", "quadrupole_coupling_size_MHz": 7.75, "highest_NQR_line_MHz": 2.3}, "O3": {"Vzz_1e21_V_per_m2": 12.7, "asymmetry": 0.26, "isotope": "17O", "quadrupole_coupling_size_MHz": 7.87, "highest_NQR_line_MHz": 2.33}, "O4": {"Vzz_1e21_V_per_m2": 12.7, "asymmetry": 0.29, "isotope": "17O", "quadrupole_coupling_size_MHz": 7.89, "highest_NQR_line_MHz": 2.33}, "N1": {"Vzz_1e21_V_per_m2": -13.1, "asymmetry": 0.88, "Vzz_axis": "at 70° to the line to its nearest atom, an H", "isotope": "14N", "quadrupole_coupling_size_MHz": 6.49, "highest_NQR_line_MHz": 6.3}, "N2": {"Vzz_1e21_V_per_m2": -8.65, "asymmetry": 0.31, "Vzz_axis": "at 88° to the line to its nearest atom, an H", "isotope": "14N", "quadrupole_coupling_size_MHz": 4.27, "highest_NQR_line_MHz": 3.54}, "N3": {"Vzz_1e21_V_per_m2": -9.11, "asymmetry": 0.28, "Vzz_axis": "at 85° to the line to its nearest atom, an H", "isotope": "14N", "quadrupole_coupling_size_MHz": 4.5, "highest_NQR_line_MHz": 3.7}, "S": {"Vzz_1e21_V_per_m2": 6.81, "asymmetry": 0.03, "isotope": "33S", "quadrupole_coupling_size_MHz": 11.4, "highest_NQR_line_MHz": 5.71}}}, "structure": {"cell": {"a": 5.437, "b": 12.007, "c": 10.5, "beta": 108.24}, "sites": [["C", "4e", 0.028, 0.0146, 0.308], ["C", "4e", 0.028, 0.6077, 0.641], ["C", "4e", 0.2696, 0.0339, 0.2638], ["H", "4e", 0.1015, 0.736, 0.5286], ["H", "4e", 0.0799, 0.5018, 0.915], ["H", "4e", 0.1088, 0.5837, 0.2193], ["H", "4e", 0.2192, 0.1354, 0.7469], ["H", "4e", 0.2935, 0.1203, 0.2398], ["H", "4e", 0.3318, 0.5448, 0.586], ["H", "4e", 0.4457, 0.0053, 0.34], ["O", "4e", 0.2309, 0.2388, 0.4294], ["O", "4e", 0.331, 0.6786, 0.9912], ["O", "4e", 0.427, 0.6301, 0.4418], ["O", "4e", 0.4482, 0.2151, 0.6747], ["N", "4e", 0.0417, 0.1904, 0.9503], ["N", "4e", 0.0873, 0.0851, 0.7683], ["N", "4e", 0.2149, 0.5361, 0.6439], ["S", "4e", 0.4938, 0.7472, 0.4435]], "relaxed_in": "r²SCAN+rVV10", "starting_structure": "a measured one from the Crystallography Open Database"}, "ground_state": {"method": "r²SCAN+rVV10", "program": "dft", "energy_above_hull_meV_per_atom": 248, "magnetic_order": "none"}, "notes_on_the_results": {"notes": ["By Löwdin's projections, N1's p orbital along the axis of Vzz holds 1.68 electrons, and the two across it 1.09 each on average; N2's p orbital along the axis of Vzz holds 1.62 electrons, and the two across it 1.23 each on average; N3's p orbital along the axis of Vzz holds 1.63 electrons, and the two across it 1.22 each on average. These counts move charge from anions to cations, so they compare only between sites with like neighbours, and to about 0.03 electron. In our tests such counts followed large changes of a gradient, but not always those of about 10%.", "Where the asymmetry is near 1, Vzz's sign and axis say little."]}, "run_times": {"this_property": ["r²SCAN+rVV10 single point with electric field gradients (72 atoms, 60 k-points): 19 s on 16 vCPUs (AMD EPYC).", "r²SCAN+rVV10 single point (72 atoms, 60 k-points): 70 s on 16 vCPUs (Intel Xeon).", "Together these used 24 vCPU-minutes."]}}